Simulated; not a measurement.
{"material": "amorphous Nb₂O₅", "defect": "interstitial Ag", "method": "These results are calculated by density functional theory, in the hybrid HSE06 unless a key names another functional. The film is modelled by 6 periodic cells, with no surface, which were chosen from 8 for a low energy and a wide gap. First the learned potential PET-MAD-S 1.6 quenched them from the melt at about 60 K/ps, with springs to keep hot anions from pairing. r²SCAN then aged each by keeping whichever of over 100 local disturbances lowered it, and r²SCAN+rVV10 relaxed it to zero stress. Plain r²SCAN then relaxed its atoms once more. Each site is a random hollow of a cell. The film only relaxes about the defect, and isn't melted or annealed with it, so an impurity that was there during growth may be bonded otherwise. The search can move the defect by a bond or more, and to another place at each charge. Our plane-wave PAW DFT code relaxed each charge at fixed volume and spin, first in r²SCAN (500 eV) from distorted starts and from the neighbouring charges' structures, and then in HSE06 (450 eV) from the best of those, at Γ. Spin–orbit coupling and zero-point motion are left out. Charged cells have Kumagai and Oba's correction, and vertical levels that of Gake et al., both in our own code, with the film's dielectric constants from perturbation theory in r²SCAN, at Γ in one to three of its cells.", "known_error": "In our tests, mostly on vacancies, H and main-group guests in oxides and nitrides, a site's thermodynamic level in HSE06 moved by 0.05 eV in VASP at the same structures (root mean square), by 0.2 in a cell four times as large, and by 0.2 with 60% more starts, which moved a mean of six sites by 0.1. Most hardly moved, and a few by 1 eV or more. Those starts moved HSE06's vertical levels by 0.4 eV, and formation energies in both HSE06 and r²SCAN by 0.2, apart from two sites in Si₃N₄. Where we compared them, HSE06's gaps of such cells lay from about 1.5 eV under measured ones (SiO₂ and AlN) to about 1 over (Nb₂O₅), so whether a level near an edge is in a real film's gap isn't settled.", "check_against_measurements": "In HSE06, eleven vertical levels in amorphous oxides were 0.9 eV from measured absorption, photoemission and detrapping energies (root mean square), which misses our bar of 0.6, though an absorption also has the attraction that these leave out. The error in a change was 1.2 eV, against 2.1 for predicting none. HSE06's thermodynamic levels in two silicate glasses failed against redox potentials in melts: under 80% of pairs were in order, and changes were worse than predicting none. A melt compensates each charge and these cells don't, and the errors follow the defect's charge, by about 1 eV for each unit.", "warnings": ["Some of these results are doubtful; see the notes after them."], "definitions": "A level is the Fermi level at which two relaxed charges are equal in energy, whatever barrier lies between them. A vertical level keeps the atoms of its first charge, and has no attraction between electron and hole. Each method's edges are its own highest filled and lowest empty levels of the same cell with nothing added. They can be tail states, and they and the film's own traps can lie on the miscoordinated atoms that a fast quench leaves. U is the level at which a charge gains an electron less that at which it loses one. It is given only at sites where every carrier is on or beside the defect, and the spin on the Ag changes in both steps with no bond between anions made or broken, so its mean needn't be the difference of the mean levels. A carrier counts as spread if under about half of it lies in a sphere of 15 atoms' volume. So small a cell can't hold a shallow, hydrogen-like state. A state with no unpaired electron is spin-restricted. Each method has its own state of each charge, which is the lowest that it found, except that one with a spread carrier has to be 0.7 eV lower to count, and one with a carrier trapped elsewhere 0.5 eV. Charges that weren't tried can be lower, as the film itself can trap further carriers. A bond is any contact within 0.45 Å of the covalent radii's sum that no third atom bridges at over 80°. Formation energies have the Fermi level at the method's own valence edge, and exchange atoms with fcc Ag. They leave out what the glass itself gained, where undoing the defect shows a gain. If the Ag held all the change, its formal valence would be the charge.", "charges_tried": ["+3", "+2", "+1", "0", "−1"], "sites": 6, "levels": [{"charges": "+3/+2", "above_valence_edge_in_hse06_ev": {"mean": 1.83, "standard_deviation": 0.59, "sites": 6}, "below_conduction_edge_in_hse06_ev": {"mean": 2.48, "standard_deviation": 0.52, "sites": 6}, "above_valence_edge_by_site_in_hse06_ev": [1.0, 1.45, 2.65, 2.28, 1.94, 1.69], "above_valence_edge_where_all_carriers_are_on_or_beside_the_defect_in_hse06_ev": {"mean": 1.52, "standard_deviation": 0.4, "sites": 4}, "above_valence_edge_in_r2scan_ev": {"mean": 0.8, "standard_deviation": 0.4, "sites": 6}, "notes_on_hse06": ["At 2 of the 6 sites a carrier lies mainly on the film's atoms beyond the defect's first neighbours at charge +3, in a trap that the film has anyway or that the defect made."]}, {"charges": "+2/+1", "above_valence_edge_in_hse06_ev": {"mean": 1.11, "standard_deviation": 0.41, "sites": 6}, "below_conduction_edge_in_hse06_ev": {"mean": 3.21, "standard_deviation": 0.47, "sites": 6}, "above_valence_edge_by_site_in_hse06_ev": [1.4, 1.49, 0.56, 0.68, 1.45, 1.05], "above_valence_edge_in_r2scan_ev": {"mean": 0.62, "standard_deviation": 0.4, "sites": 6}}, {"charges": "+1/0", "above_valence_edge_in_hse06_ev": {"mean": 3.94, "standard_deviation": 0.08, "sites": 6}, "below_conduction_edge_in_hse06_ev": {"mean": 0.37, "standard_deviation": 0.08, "sites": 6}, "above_valence_edge_by_site_in_hse06_ev": [3.85, 4.03, 4.04, 3.89, 3.9, 3.95], "above_valence_edge_in_r2scan_ev": {"mean": 3.13, "standard_deviation": 0.09, "sites": 6}, "notes_on_hse06": ["At all 6 sites a carrier lies mainly on the film's atoms beyond the defect's first neighbours at charge 0, in a trap that the film has anyway or that the defect made."]}, {"charges": "0/−1", "above_valence_edge_in_hse06_ev": {"mean": 4.0, "standard_deviation": 0.1, "sites": 6}, "below_conduction_edge_in_hse06_ev": {"mean": 0.31, "standard_deviation": 0.07, "sites": 6}, "above_valence_edge_by_site_in_hse06_ev": [3.82, 4.05, 4.12, 3.97, 4.03, 4.01], "above_valence_edge_in_r2scan_ev": {"mean": 3.2, "standard_deviation": 0.12, "sites": 2}, "notes_on_hse06": ["At all 6 sites a carrier lies mainly on the film's atoms beyond the defect's first neighbours at charge 0 and −1, in a trap that the film has anyway or that the defect made."]}, {"charges": "+3/+1", "above_valence_edge_in_hse06_ev": {"mean": 1.47, "standard_deviation": 0.17, "sites": 6}, "below_conduction_edge_in_hse06_ev": {"mean": 2.84, "standard_deviation": 0.13, "sites": 6}, "above_valence_edge_by_site_in_hse06_ev": [1.2, 1.47, 1.61, 1.48, 1.69, 1.37], "above_valence_edge_where_all_carriers_are_on_or_beside_the_defect_in_hse06_ev": {"mean": 1.43, "standard_deviation": 0.21, "sites": 4}, "above_valence_edge_in_r2scan_ev": {"mean": 0.71, "standard_deviation": 0.11, "sites": 6}, "notes_on_hse06": ["At 2 of the 6 sites a carrier lies mainly on the film's atoms beyond the defect's first neighbours at charge +3, in a trap that the film has anyway or that the defect made."]}, {"charges": "+1/−1", "above_valence_edge_in_hse06_ev": {"mean": 3.97, "standard_deviation": 0.09, "sites": 6}, "below_conduction_edge_in_hse06_ev": {"mean": 0.34, "standard_deviation": 0.07, "sites": 6}, "above_valence_edge_by_site_in_hse06_ev": [3.83, 4.04, 4.08, 3.93, 3.97, 3.98], "above_valence_edge_in_r2scan_ev": {"mean": 3.19, "standard_deviation": 0.08, "sites": 2}, "notes_on_hse06": ["At all 6 sites a carrier lies mainly on the film's atoms beyond the defect's first neighbours at charge −1, in a trap that the film has anyway or that the defect made."]}], "vertical_levels": [{"from_charge": "+3", "to_charge": "+2", "above_valence_edge_in_hse06_ev": {"mean": 2.2, "sites": 1}, "below_conduction_edge_in_hse06_ev": {"mean": 2.03, "sites": 1}, "above_valence_edge_by_site_in_hse06_ev": [2.2, null, null, null, null, null], "notes_on_hse06": ["At 5 of the 6 sites there is no value, as a carrier lay away from the defect, the orbital nearest the gap wasn't the defect's, the changed state wasn't found on it, or a calculation failed. The mean leaves such sites out."]}, {"from_charge": "+2", "to_charge": "+3", "above_valence_edge_in_hse06_ev": {"mean": -0.08, "standard_deviation": 0.04, "sites": 3}, "below_conduction_edge_in_hse06_ev": {"mean": 4.35, "standard_deviation": 0.02, "sites": 3}, "above_valence_edge_by_site_in_hse06_ev": [-0.11, -0.1, null, null, -0.04, null], "notes_on_hse06": ["At 3 of the 6 sites it lies within the valence band.", "At 3 of the 6 sites there is no value, as a carrier lay away from the defect, the orbital nearest the gap wasn't the defect's, the changed state wasn't found on it, or a calculation failed. The mean leaves such sites out."]}, {"from_charge": "+2", "to_charge": "+1", "above_valence_edge_in_hse06_ev": {"mean": 2.37, "standard_deviation": 0.38, "sites": 6}, "below_conduction_edge_in_hse06_ev": {"mean": 1.94, "standard_deviation": 0.43, "sites": 6}, "above_valence_edge_by_site_in_hse06_ev": [2.55, 2.66, 1.97, 1.95, 2.87, 2.23]}, {"from_charge": "+1", "to_charge": "+2", "above_valence_edge_in_hse06_ev": {"mean": 0.06, "standard_deviation": 0.16, "sites": 4}, "below_conduction_edge_in_hse06_ev": {"mean": 4.22, "standard_deviation": 0.19, "sites": 4}, "above_valence_edge_by_site_in_hse06_ev": [0.3, -0.03, null, null, 0.0, -0.03], "notes_on_hse06": ["At 3 of the 6 sites it lies within the valence band.", "At 2 of the 6 sites there is no value, as a carrier lay away from the defect, the orbital nearest the gap wasn't the defect's, the changed state wasn't found on it, or a calculation failed. The mean leaves such sites out."]}], "u_by_charge_in_hse06_ev": {"+2": {"mean": 0.4, "sites": 1}}, "states_in_hse06": [{"charge": "+3", "sites_by_where_its_carriers_lie": {"on or beside the defect": 4, "some trapped elsewhere in the film": 2}, "sites_where_it_is_the_lowest_of_the_charges_tried_somewhere_in_the_gap": 6, "sites_by_unpaired_electrons": {"0": 6}, "sites_with_a_new_bond_between_anions": {"O–O": 5}, "the_guests_spin_and_bonds_are_of": "the 4 of these sites with no carrier elsewhere", "bonds_of_the_added_Ag": {"O": {"mean_number": 3.2, "mean_length_angstrom": 2.23}}, "formation_energy_in_r2scan_ev": {"mean": -3.15, "standard_deviation": 0.5, "sites": 6}}, {"charge": "+2", "sites_by_where_its_carriers_lie": {"on or beside the defect": 6}, "sites_where_it_is_the_lowest_of_the_charges_tried_somewhere_in_the_gap": 2, "sites_by_unpaired_electrons": {"1": 6}, "sites_by_element_with_most_spin": {"Ag": 5, "O": 1}, "spin_on_the_added_Ag_where_the_state_has_unpaired_electrons": {"mean": 0.48, "standard_deviation": 0.1, "sites": 6}, "bonds_of_the_added_Ag": {"O": {"mean_number": 3.7, "mean_length_angstrom": 2.17}}, "formation_energy_in_r2scan_ev": {"mean": -2.35, "standard_deviation": 0.72, "sites": 6}}, {"charge": "+1", "sites_by_where_its_carriers_lie": {"on or beside the defect": 6}, "sites_where_it_is_the_lowest_of_the_charges_tried_somewhere_in_the_gap": 6, "sites_by_unpaired_electrons": {"0": 6}, "bonds_of_the_added_Ag": {"O": {"mean_number": 3.2, "mean_length_angstrom": 2.37}}, "formation_energy_in_r2scan_ev": {"mean": -1.73, "standard_deviation": 0.34, "sites": 6}}, {"charge": "0", "sites_by_where_its_carriers_lie": {"some trapped elsewhere in the film": 6}, "sites_where_it_is_the_lowest_of_the_charges_tried_somewhere_in_the_gap": 5, "sites_by_unpaired_electrons": {"1": 6}, "sites_by_element_with_most_spin": {"Nb": 6}, "spin_on_the_added_Ag_where_the_state_has_unpaired_electrons": {"mean": 0.0, "standard_deviation": 0.0, "sites": 6}, "bonds_of_the_added_Ag": {"O": {"mean_number": 3.3, "mean_length_angstrom": 2.38}}, "formation_energy_in_r2scan_ev": {"mean": 1.4, "standard_deviation": 0.34, "sites": 6}}, {"charge": "−1", "sites_by_where_its_carriers_lie": {"some trapped elsewhere in the film": 6}, "sites_where_it_is_the_lowest_of_the_charges_tried_somewhere_in_the_gap": 6, "sites_by_unpaired_electrons": {"2": 5, "0": 1}, "sites_by_element_with_most_spin": {"Nb": 5}, "spin_on_the_added_Ag_where_the_state_has_unpaired_electrons": {"mean": 0.0, "standard_deviation": 0.0, "sites": 5}, "bonds_of_the_added_Ag": {"O": {"mean_number": 3.3, "mean_length_angstrom": 2.36}}, "formation_energy_in_r2scan_ev": {"mean": 4.51, "standard_deviation": 0.61, "sites": 2}}], "film": {"cells": 6, "atoms_in_a_cell": {"Nb": 30, "O": 75}, "atoms_of_all_its_cells_by_number_of_bonds_in_r2scan": {"Nb": {"4": 2, "5": 55, "6": 112, "7": 11}, "O": {"1": 3, "2": 316, "3": 127, "4": 4}}, "density_in_r2scan_rvv10_g_per_cm3": 4.32, "static_dielectric_constant_in_r2scan": 28.46, "electronic_dielectric_constant_in_r2scan": 4.97, "gap_in_hse06_ev": 4.31, "gap_in_r2scan_ev": 3.21, "cells_found_to_trap_one_hole_stably_with_nothing_added_in_hse06": "6 of 6", "level_of_that_hole_above_valence_edge_in_hse06_ev": {"mean": 1.13, "standard_deviation": 0.15, "sites": 6}, "cells_found_to_trap_one_electron_stably_with_nothing_added_in_hse06": "6 of 6", "level_of_that_electron_above_valence_edge_in_hse06_ev": {"mean": 3.94, "standard_deviation": 0.12, "sites": 6}}, "notes_on_the_results": {"warnings": ["A later check found that this learned potential's quench tends to leave Nb₂O₅ too open. We haven't tested how that affects the defects."]}, "run_times": ["a batch of r²SCAN relaxations in our DFT code, 177 runs (105 to 106 atoms): 14 to 732 s each on 16 vCPUs (AMD EPYC, Intel Xeon).", "a batch of HSE06 relaxations in our DFT code, 56 runs (105 to 106 atoms): 45 to 1,282 s each on 16 vCPUs (AMD EPYC, Intel Xeon).", "a batch of HSE06 single points in our DFT code, 6 runs (106 atoms): 52 to 241 s each on 16 vCPUs (AMD EPYC)."]}